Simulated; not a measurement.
{"formula": "Zr3InS", "space_group": "Cmcm", "property": "orbital make-up of the electronic states", "method": {"name": "r²SCAN, with Löwdin's projections of the states", "program": "our DFT code", "known_error": "In our tests on 61 crystals, our DFT code and VASP agreed within 0.05 eV on a centre and 1 point on a share nine times in ten, but another choice of orbitals often changes a share by 10 to 60% of itself, and typically moves a centre by 0.1 eV, or by 0.3 for an early metal's d and 0.7 for a metal's p."}, "notes": ["Our DFT code projects the states on free atoms' orbitals, made orthogonal by Löwdin's method, and our own script averages over energy, so counts and shares are approximate.", "A shell's centre is the mean energy of the middle 80% of its filled states, over all its element's atoms, and its marks are the means around their 10% and 90% points. Its count includes its share of the bonds, so a formally empty shell has one too.", "Energies are from the Fermi level, and states are counted down to −17 eV. A shell may have gaps between its marks, so its centre is a mean and needn't be a level. Weight in a distant band can pull a mark far out, and the centre too.", "Densities of states are of both spins, and are converged to about 5%, except beside narrow peaks and in dips. Those at the Fermi level are averaged over about 0.1 eV, so beside a steep edge they take in its tail.", "The rest of the states lies in shells that aren't named, such as most elements' outer s, or in no orbital, as between the atoms. Most metals' empty p shells aren't projected on, so their neighbours' counts and shares take in part of that weight.", "These states are calculated without spin–orbit coupling, which would split In 5p."], "values": {"filled_shells": {"Zr 4d": {"electrons_per_atom": 3.1, "centre_eV": -1.99, "lower_mark_eV": -6.6, "upper_mark_eV": -0.3}, "In 5s": {"electrons_per_atom": 1.2, "centre_eV": -5.92, "lower_mark_eV": -7.2, "upper_mark_eV": -4.2}, "In 5p": {"electrons_per_atom": 2.5, "centre_eV": -2.05, "lower_mark_eV": -4.3, "upper_mark_eV": -0.8}, "S 3p": {"electrons_per_atom": 4.3, "centre_eV": -5.98, "lower_mark_eV": -6.9, "upper_mark_eV": -4.8}}, "states_at_the_fermi_level_per_eV_per_atom": 0.58, "mean_states_per_eV_per_atom_in_ranges_from_the_fermi_level": {"−1.5 to 0 eV": 0.76, "−0.3 to 0 eV": 0.82, "0 to 0.3 eV": 0.48, "0 to 1.5 eV": 0.59}, "shares_at_the_fermi_level_percent": {"Zr 4d": 85, "In 5p": 6, "S 3p": 2, "In 5s": 1, "the rest": 7}, "states_at_the_fermi_level_per_eV_per_atom_of_its_element": {"Zr 4d": 0.82, "In 5s": 0.02, "In 5p": 0.17, "S 3p": 0.049}}, "structure": {"cell": {"a": 3.594, "b": 12.143, "c": 9.685}, "sites": [["Zr", "4c", 0, 0.0446, 0.25], ["Zr", "8f", 0, 0.3585, 0.0465], ["In", "4c", 0, 0.7425, 0.25], ["S", "4a", 0, 0, 0]], "relaxed_in": "r²SCAN", "starting_structure": "a calculated one from the Alexandria database"}, "ground_state": {"method": "r²SCAN", "program": "our DFT code", "energy_above_hull_meV_per_atom": 8, "magnetic_order": "none"}, "notes_on_the_results": {"notes": ["Within 1.5 eV of the Fermi level the density of states, per eV and atom and averaged over about 0.1 eV, is highest (0.98) at −0.30 eV. It stays above half of that from −2.53 to +0.13 eV, which reaches beyond those 1.5 eV. Within 1.5 eV of the Fermi level it is lowest (0.46) at +0.20 eV."]}, "run_times": {"this_property": ["Our DFT code, r²SCAN single point with density of states (10 atoms, 400 k-points, 2,527-point k-mesh for the density of states): 23 s on 16 vCPUs (AMD EPYC)."]}}